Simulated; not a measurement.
{"formula": "MgO", "space_group": "P6_3/mmc", "property": "spin–orbit splittings at the band edges", "method": {"name": "r²SCAN with spin–orbit coupling", "program": "dft", "known_error": "In our tests on 11 semiconductors with no atom heavier than tellurium, r²SCAN's split-off energies were typically 5% under the measured ones (in Carrier and Wei, arXiv:cond-mat/0403409), while its gaps are usually too narrow, and its spin splittings have had only one test against measurement (Sakano et al., arXiv:1205.3005)."}, "notes": ["The bands, and so the gap, were made self-consistent with spin–orbit coupling, with no atom moved.", "The crystal has an inversion, which with time reversal keeps every level twofold, so no band's spins are split.", "The remaining notes are on the crystal's structure and ground state.", "The gap in r²SCAN is typically 20 to 30% too narrow, by our tests."], "structure": {"cell": {"a": 3.484, "c": 4.186}, "sites": [["Mg", "2c", "1/3", "2/3", 0.25], ["O", "2d", "1/3", "2/3", 0.75]], "relaxed_in": "r²SCAN", "starting_structure": "a calculated one from the Open Quantum Materials Database"}, "values": {"r²SCAN_gap_without_the_coupling_eV": 4.09, "r²SCAN_gap_with_the_coupling_eV": 4.09, "valence_top_at": "Γ", "conduction_bottom_at": "Γ", "valence_spin_splitting_meV": 0, "valence_spin_splitting_coefficient_α_eV_Å": 0, "conduction_spin_splitting_meV": 0, "conduction_spin_splitting_coefficient_α_eV_Å": 0}, "measured": ["Measured on MgO (rock salt, Fm-3m): band gap 7.7 eV.", "Measured on MgO (Fm-3m): band gap 7.8 eV (direct)."], "ground_state": {"method": "r²SCAN", "program": "dft", "energy_above_hull_meV_per_atom": 62, "magnetic_order": "none"}, "notes_on_the_results": {"notes": ["Without the coupling, neither edge is a threefold level that lies clear of the other bands, so no split-off energy is given.", "The remaining notes are on the crystal's structure and ground state.", "The crystal lies 62 meV per atom above another structure of this formula, a measured one (COD 9006768) in space group Fm-3m."]}, "run_times": {"this_property": ["r²SCAN+SOC single point with band energies (4 atoms, 294 k-points, with a search for the band edges over many further k-points): 6 s on 4 vCPUs (AMD EPYC)."]}}